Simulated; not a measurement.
{"formula": "BaAgMnSe3", "space_group": "P2_1/m", "property": "relaxed structure and formation energy", "method": {"name": "r²SCAN", "program": "dft", "known_error": "On magnetic metals in our tests, it missed measured formation enthalpies by 0.08 eV per atom and volumes by 2% on average. Its competing phases and elements may have used any of our builds. Put on one zero, their energies agreed within 0.13 meV per atom in nine of ten, but about one magnetic run in fifty ended in another state."}, "notes": ["A learned potential took the relaxation's first steps, and DFT finished it. No distortion of lower symmetry was looked for, except any that an order of spins or orbitals brings, so the crystal may be unstable against one.", "The hull is built from a list of measured and predicted phases of these elements, in the same method. Most of those were relaxed by a learned potential and then loosely by DFT, which in a few left the potential's cell as it was.", "In our tests the cohesive energies of 22 transition metals missed by 0.4 eV per atom on average, and a compound carries its elements' errors in proportion.", "A label such as Se1 counts that element's sites, in the structure's order.", "Our list of phases has no other structure of this formula, so none was compared.", "Without a U, r²SCAN can turn an insulating sulfide or selenide with moments into a metal, as r²SCAN did GaV₄S₈ in our tests, though most such metals had no gap in HSE06 either.", "r²SCAN can give a metal moments that are too large, or that the real one lacks, and can choose the wrong order."], "caution": "Some of these results are doubtful; see the notes after them.", "structure": {"cell": {"a": 8.06, "b": 4.183, "c": 9.393, "beta": 109.32}, "sites": [["Ag", "2e", 0.0879, 0.25, 0.0955], ["Ba", "2e", 0.2269, 0.25, 0.7607], ["Mn", "2e", 0.6792, 0.25, 0.6516], ["Se", "2e", 0.1094, 0.25, 0.3788], ["Se", "2e", 0.5452, 0.25, 0.3701], ["Se", "2e", 0.7186, 0.25, 0.9397]], "relaxed_in": "r²SCAN", "before_relaxation": {"source": "a calculated one from the Open Quantum Materials Database", "space_group": "P2_1/m", "cell": {"a": 8.029, "b": 4.193, "c": 9.431, "beta": 109.4}, "sites": [["Ag", "2e", 0.0907, 0.25, 0.0994], ["Ba", "2e", 0.2281, 0.25, 0.7619], ["Mn", "2e", 0.6802, 0.25, 0.654], ["Se", "2e", 0.1111, 0.25, 0.3815], ["Se", "2e", 0.5423, 0.25, 0.3737], ["Se", "2e", 0.7149, 0.25, 0.9384]]}}, "values": {"formation_energy_eV_per_atom": -1.097, "energy_above_hull_meV_per_atom": 75, "cohesive_energy_eV_per_atom": 3.72, "band_gap_eV": 0.0, "states_at_fermi_level_per_eV_per_atom": 0.25, "unenhanced_sommerfeld_coefficient_mJ_per_K2_per_mol_of_atoms": 0.59, "density_g_per_cm3": 5.97, "volume_Å3_per_atom": 24.9, "magnetic_order": "ferromagnetic", "kind_of_order_is_decided_in_this_method": true, "net_moment_μB_per_formula_unit": 4.0, "dimensions_of_bonding": 3, "is_polar": false, "nearest_neighbours_Å": {"Mn–Se": 2.5, "Ag–Se": 2.61, "Ba–Se": 3.28}, "neighbours": {"Ag": "4 Se (1 at 2.61, 2 at 2.69 and 1 at 2.85 Å), 2 Ag at 2.81 Å and 2 Mn at 3.25 Å [AgSe₄ tetrahedron, angles 102 to 119°]", "Ba": "8 Se at 3.28 to 3.76 Å and 1 Ag at 3.67 Å", "Mn": "6 Se at 2.50 to 2.77 Å and 2 Ag at 3.25 Å [MnSe₆ octahedron, uneven bonds, angles 80 to 104°]", "Se1": "1 Ag at 2.61 Å, 2 Mn at 2.77 Å and 3 Ba (2 at 3.33 and 1 at 3.39 Å)", "Se2": "3 Mn (1 at 2.50 and 2 at 2.73 Å) and 2 Ba at 3.28 Å", "Se3": "1 Mn at 2.62 Å, 3 Ag (2 at 2.69 and 1 at 2.85 Å) and 3 Ba (2 at 3.42 and 1 at 3.76 Å)"}, "shortest_distances_of_other_pairs_Å": {"Mn–Mn": 3.92}, "lowest_mixture_of_other_formulas": [{"formula": "Ba2MnSe3", "space_group": "Pnma", "share_of_atoms": 0.438, "formation_energy_eV_per_atom": -1.937, "structure_is_from": "the Materials Project"}, {"formula": "BaAg8Se5", "space_group": "P2_1/m", "share_of_atoms": 0.292, "formation_energy_eV_per_atom": -0.467, "structure_is_by_analogy": true}, {"formula": "MnSe2", "space_group": "P-3m1", "share_of_atoms": 0.25, "formation_energy_eV_per_atom": -0.675, "structure_is_by_analogy": true}, {"formula": "MnSe", "space_group": "F-43m", "share_of_atoms": 0.021, "formation_energy_eV_per_atom": -0.94, "structure_is_from": "the Materials Project"}], "energy_above_that_mixture_meV_per_atom": 75}, "notes_on_the_results": {"notes": ["The states at the Fermi level are averaged over about 0.1 eV. Its bands overlap so little that this average may be what gives it most of them, so they and the Sommerfeld coefficient are only rough.", "Through its 4 Se, Ag shares edges with 2 Ag, 3 Ba and 2 Mn, and corners with 2 Ag (Ag–Se–Ag 102°), 6 Ba and 1 Mn. Through its 8 Se, Ba shares faces with 2 Ba and 1 Mn, edges with 3 Ag, 4 Ba and 3 Mn, and corners with 6 Ag and 6 Mn. Through its 6 Se, Mn shares a face with 1 Ba, edges with 2 Ag, 3 Ba and 4 Mn, and corners with 1 Ag and 6 Ba.", "The formation energy is relative to fcc Ag, bcc Ba, antiferromagnetic δ-Mn (lower in r²SCAN than its usual form) and trigonal Se.", "The MnSe₂ in the mixture lies 46 meV per atom below a measured form, which is in space group Pa-3 (COD 1010097).", "The MnSe in the mixture lies 40 meV per atom below its usual form, which is in space group Fm-3m (COD 1541251).", "It has no gap, as the valence and conduction bands overlap, by at least 0.08 eV."]}, "run_times": {"relaxation_and_ground_state": ["The learned potential PET-OMat, first guess at the structure, which DFT may not use (12 atoms): 11 s on 4 vCPUs (AMD EPYC).", "r²SCAN single point (12 atoms, 36 k-points, spin-polarised): 19 s on 4 vCPUs (AMD EPYC).", "r²SCAN single point, 16 runs (spin-polarised): from 14 s (12 atoms, 160 k-points, light settings) to 97 s (48 atoms, 84 k-points) on 16 vCPUs (AMD EPYC), summing to 9.8 min.", "r²SCAN relaxation, 2 runs (spin-polarised, 6 steps): 38 s (12 atoms, 144 k-points) and 1.9 min (48 atoms, 36 k-points) on 16 vCPUs (AMD EPYC).", "r²SCAN single point with band energies, 4 runs (12 atoms, 336 k-points, spin-polarised): from 38 s (bands at 30 k-points) to 73 s (bands at 218 k-points) on 16 vCPUs (AMD EPYC), summing to 3.1 min.", "Together these used 4.2 vCPU-hours."]}}